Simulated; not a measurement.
{"material": "amorphous W₆₁Pd₃₂Ir₇", "family": "amorphous metals", "design": {"base": "W", "second": "Ir", "second_percent": 7, "third": "Pd", "third_percent": 32, "fourth": null, "fourth_percent": 0}, "nominal_atomic_percent": {"Ir": 7.0, "Pd": 32.0, "W": 61.0}, "method": "One cell of this glass, which learned potentials quenched from the melt and DFT then relaxed. One cell's values scatter about the glass's. So fast a quench leaves more disorder than a real glass has, and the composition may really crystallise or unmix. VASP then calculated the cells in r²SCAN at one k-point, without spin. A cell counts as relaxed if no force is over 0.15 eV/Å. A learned potential proposes how the ions follow a strain, and directions in which it slides are pinned. That can leave one cell's modulus a fifth too high. The moduli are Voigt's averages, an upper bound. Neighbours are counted within the mean of their solid-angle shells, and their means are over the atoms. The mean bond length averages each kind of bond's median. The formation energy is from the elements' crystals and molecules, whose runs had their own cutoff and k-meshes, with no correction.", "check_against_measurements": {"summary": "Against measurements on amorphous metals, this method's mean error, and its root-mean-square error in a change, were: density 3% high and 9% (31 cases); Young's modulus 9% low and 17% (58 cases, and 2 with no value). Over amorphous materials of all sorts, they were 1% high and 2% for 50 bond lengths, and 1% high and 13% for 53 coordination numbers. No formation energy or thermal conductivity was compared. Magnetisations were compared almost only for alloys rich in Fe, Co and Ni. The spins start parallel, so a dilute alloy can keep a moment here and really be no ferromagnet, as Co₄₅Y₅₅ did, with 0.12 T.", "properties": {"density": {"bar": "missed, with an error in a change of 9%, against a bar of 5.5% and 80% for predicting no change", "least_change_taken_as_resolved": "10%"}, "Young's modulus": {"bar": "missed, with an error in a change of 17% (20% among films), against a bar of 11% and 81% for predicting no change", "least_change_taken_as_resolved": "22%"}}}, "caution": "Some of these results are doubtful; see the notes after them.", "atoms_in_the_cell": {"Ir": 6, "Pd": 32, "W": 61}, "density_g_per_cm3": 16.633, "mean_coordination": 12.343, "mean_bond_length_angstrom": 2.826, "formation_energy_ev_per_atom": 0.277, "failures": ["It gave no elastic constants. The learned potential, which proposes the ions' moves, kept sliding into other minima."], "structure_from_the_learned_potential": {"cubic_cell_side_angstrom": 11.642, "positions_angstrom": {"Ir": [[11.624, 3.617, 7.895], [7.046, 10.01, 9.253], [10.145, 1.222, 2.223], [3.883, 8.604, 11.42], [6.876, 1.058, 10.066], [4.564, 3.631, 1.744]], "Pd": [[5.666, 11.104, 5.166], [2.742, 1.687, 1.664], [7.028, 10.863, 0.417], [3.765, 8.112, 2.529], [0.538, 3.137, 2.286], [4.437, 6.014, 0.392], [7.471, 1.377, 5.334], [8.3, 6.557, 6.375], [10.006, 0.548, 4.871], [2.778, 2.086, 4.197], [1.422, 4.702, 4.768], [10.682, 7.863, 1.516], [2.077, 8.755, 6.948], [8.412, 7.574, 8.835], [6.763, 8.827, 6.709], [2.526, 1.148, 10.727], [8.467, 8.475, 11.307], [8.409, 9.317, 2.202], [6.622, 3.261, 3.482], [11.624, 9.741, 8.513], [0.056, 2.58, 5.092], [5.203, 3.734, 10.174], [7.319, 1.96, 1.153], [9.806, 8.75, 6.711], [4.237, 4.264, 4.518], [5.818, 10.087, 2.72], [5.731, 6.246, 5.615], [6.903, 6.21, 10.706], [9.199, 11.281, 7.296], [0.02, 0.495, 9.976], [11.2, 8.081, 10.567], [9.282, 3.07, 3.956]], "W": [[8.098, 5.438, 3.873], [4.938, 1.571, 0.102], [6.834, 4.595, 1.044], [2.086, 7.955, 9.396], [0.1, 1.023, 7.351], [5.612, 5.961, 2.886], [5.465, 8.1, 9.586], [3.895, 10.908, 0.928], [9.61, 7.668, 4.119], [2.363, 4.003, 0.029], [9.439, 2.592, 6.62], [1.461, 9.645, 1.763], [6.847, 7.993, 3.997], [10.423, 5.073, 5.892], [9.455, 1.825, 9.004], [5.19, 1.213, 2.814], [1.86, 9.291, 4.351], [3.487, 5.715, 9.609], [2.588, 5.146, 2.383], [0.636, 0.389, 1.02], [3.072, 6.68, 4.994], [7.96, 0.152, 3.019], [10.8, 5.31, 3.323], [6.472, 5.516, 8.222], [8.058, 3.528, 10.539], [10.389, 10.314, 0.596], [6.811, 2.838, 8.086], [4.903, 1.959, 5.88], [8.446, 6.494, 1.637], [7.283, 4.062, 5.979], [2.785, 11.528, 5.994], [11.565, 5.367, 0.821], [9.225, 4.72, 8.42], [9.453, 10.524, 9.837], [4.504, 10.025, 7.646], [0.626, 5.473, 9.913], [2.202, 11.319, 8.463], [4.23, 7.191, 7.511], [1.911, 7.06, 0.362], [9.537, 3.705, 1.206], [4.342, 4.232, 7.354], [9.337, 1.011, 11.435], [1.029, 7.155, 3.002], [4.348, 1.434, 8.413], [6.545, 0.185, 7.577], [1.751, 5.704, 7.334], [4.654, 10.895, 10.09], [8.382, 10.027, 4.892], [11.094, 6.869, 8.057], [11.127, 3.135, 10.732], [0.206, 7.276, 5.474], [1.624, 10.103, 10.879], [0.819, 0.369, 3.722], [0.124, 10.462, 5.938], [3.413, 11.076, 3.463], [6.206, 7.953, 1.147], [4.39, 8.852, 5.191], [9.541, 5.875, 10.784], [2.256, 2.67, 6.688], [2.316, 3.241, 9.176], [10.858, 9.962, 3.376]]}}, "structure_relaxed_by_dft": {"cubic_cell_side_angstrom": 11.634, "positions_angstrom": {"Ir": [[11.611, 3.681, 7.885], [7.114, 10.056, 9.253], [10.138, 1.168, 2.293], [3.908, 8.541, 11.377], [6.812, 1.096, 10.076], [4.519, 3.585, 1.714]], "Pd": [[5.651, 11.15, 5.187], [2.766, 1.561, 1.706], [6.913, 10.912, 0.448], [3.695, 8.059, 2.492], [0.616, 3.098, 2.146], [4.414, 5.983, 0.389], [7.46, 1.39, 5.317], [8.279, 6.66, 6.36], [9.991, 0.465, 4.92], [2.82, 1.989, 4.226], [1.462, 4.641, 4.769], [10.619, 7.872, 1.458], [2.076, 8.735, 6.99], [8.515, 7.618, 8.824], [6.774, 8.906, 6.731], [2.597, 1.149, 10.731], [8.409, 8.506, 11.275], [8.362, 9.305, 2.194], [6.523, 3.3, 3.537], [11.6, 9.782, 8.493], [0.045, 2.525, 4.965], [5.195, 3.743, 10.269], [7.332, 1.989, 1.247], [10.017, 8.782, 6.478], [4.2, 4.203, 4.56], [5.776, 10.002, 2.769], [5.718, 6.215, 5.615], [6.909, 6.225, 10.674], [9.137, 11.216, 7.331], [0.034, 0.55, 9.924], [11.184, 8.193, 10.578], [9.18, 3.026, 3.952]], "W": [[8.157, 5.446, 3.861], [4.947, 1.501, 0.145], [6.816, 4.607, 1.039], [2.062, 7.946, 9.422], [0.041, 1.141, 7.34], [5.555, 5.905, 2.908], [5.51, 8.128, 9.522], [3.899, 10.804, 0.916], [9.617, 7.567, 4.03], [2.343, 4.026, 0.049], [9.426, 2.556, 6.623], [1.382, 9.659, 1.753], [6.802, 7.923, 3.979], [10.298, 5.031, 5.895], [9.396, 1.818, 9.025], [5.242, 1.132, 2.811], [1.825, 9.216, 4.379], [3.491, 5.701, 9.549], [2.65, 5.25, 2.431], [0.608, 0.472, 0.924], [3.103, 6.641, 4.95], [7.909, 0.079, 3.056], [10.886, 5.118, 3.36], [6.468, 5.517, 8.204], [8.051, 3.511, 10.574], [10.34, 10.377, 0.664], [6.809, 2.895, 8.101], [4.951, 2.012, 5.904], [8.389, 6.522, 1.602], [7.338, 4.086, 5.981], [2.836, 11.521, 5.976], [11.559, 5.39, 0.838], [9.237, 4.768, 8.414], [9.518, 10.521, 9.878], [4.516, 10.044, 7.592], [0.646, 5.479, 9.936], [2.212, 11.381, 8.425], [4.231, 7.212, 7.468], [1.906, 7.063, 0.336], [9.533, 3.693, 1.245], [4.326, 4.188, 7.428], [9.366, 1.144, 11.49], [0.929, 7.169, 2.962], [4.346, 1.482, 8.443], [6.553, 0.221, 7.597], [1.783, 5.679, 7.307], [4.602, 10.811, 10.03], [8.279, 9.934, 4.877], [11.195, 6.961, 8.086], [11.09, 3.171, 10.712], [0.252, 7.166, 5.452], [1.642, 10.163, 10.85], [0.795, 0.343, 3.621], [0.315, 10.573, 5.97], [3.393, 10.992, 3.438], [6.174, 7.957, 1.115], [4.413, 8.862, 5.174], [9.518, 5.848, 10.767], [2.204, 2.705, 6.681], [2.308, 3.21, 9.184], [10.845, 9.872, 3.445]]}}, "notes_on_the_results": {"known_limit": "This method's moduli of metallic glasses are probably too high for r²SCAN, because DFT's stresses are taken along the ions' moves that a learned potential proposes. "}, "run_times": ["melt and quench on the learned potential PET-MAD-S 1.6 (with VASP's single points, to correct its pressure), 6 runs (96 to 101 atoms): 4,889 to 8,093 s each on 4 vCPUs (AMD EPYC).", "r²SCAN relaxation in VASP, 5 runs (96 to 101 atoms): 1,063 to 4,623 s each on 16 vCPUs (AMD EPYC, Intel Xeon).", "r²SCAN elastic constants in VASP, 4 runs (96 to 101 atoms): 1,852 to 2,272 s each on 16 vCPUs (AMD EPYC, Intel Xeon).", "r²SCAN elastic constants in VASP, with no result: 1,223 s on 16 vCPUs (AMD EPYC)."]}